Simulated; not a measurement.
{"formula": "Ba2YF7", "space_group": "Pnma", "property": "relaxed structure and formation energy", "method": {"name": "r²SCAN", "program": "dft", "known_error": "On oxides and halides in our tests, it missed measured formation enthalpies by 0.07 eV per atom and volumes by 1% on average. Its competing phases and elements may have used any of our builds. Put on one zero, their energies agreed within 0.13 meV per atom in nine of ten, but about one magnetic run in fifty ended in another state."}, "notes": ["The hull is built from a list of measured and predicted phases of these elements, in the same method. Most of those were relaxed by a learned potential and then loosely by DFT, which in a few left the potential's cell as it was.", "In our tests the cohesive energies of 22 transition metals missed by 0.4 eV per atom on average, and a compound carries its elements' errors in proportion.", "A label such as Ba1 counts that element's sites, in the structure's order.", "The formation energy is relative to bcc Ba, hcp Y (ferromagnetic in r²SCAN, unlike the real metal; the moments lower that metal by about 40 meV per Y atom) and F₂ molecules.", "The gap of a halide in r²SCAN is typically 25 to 35% too narrow, by our tests."], "structure": {"cell": {"a": 8.882, "b": 8, "c": 11.197}, "sites": [["Ba", "4c", 0.1034, 0.25, 0.2434], ["Ba", "4c", 0.306, 0.25, 0.8952], ["Y", "4c", 0.3161, 0.25, 0.5553], ["F", "4c", 0.0463, 0.25, 0.0126], ["F", "4c", 0.0926, 0.25, 0.6259], ["F", "4c", 0.3624, 0.25, 0.1254], ["F", "8d", 0.1261, 0.5702, 0.1929], ["F", "8d", 0.2472, 0.5744, 0.9137]], "relaxed_in": "r²SCAN", "before_relaxation": {"source": "a calculated one from the Alexandria database", "space_group": "Pnma", "cell": {"a": 9.016, "b": 8.095, "c": 11.363}, "sites": [["Ba", "4c", 0.1092, 0.25, 0.2433], ["Ba", "4c", 0.3076, 0.25, 0.8959], ["Y", "4c", 0.3157, 0.25, 0.5549], ["F", "4c", 0.0461, 0.25, 0.0134], ["F", "4c", 0.0904, 0.25, 0.6172], ["F", "4c", 0.3665, 0.25, 0.1292], ["F", "8d", 0.1296, 0.5706, 0.1932], ["F", "8d", 0.2471, 0.5732, 0.9145]]}}, "values": {"formation_energy_eV_per_atom": -4.224, "energy_above_hull_meV_per_atom": 113, "cohesive_energy_eV_per_atom": 5.66, "band_gap_eV": 6.99, "gap_is_direct": true, "least_direct_gap_eV": 6.99, "density_g_per_cm3": 4.15, "volume_Å3_per_atom": 19.89, "magnetic_order": "none", "dimensions_of_bonding": 3, "is_polar": false, "nearest_neighbours_Å": {"Y–F": 2.14, "Ba–F": 2.56}, "neighbours": {"Ba1": "7 F at 2.60 to 2.71 Å [distorted BaF₇ pentagonal bipyramid]", "Ba2": "8 F (7 at 2.56 to 2.75 and 1 at 3.56 Å) [2 more F at 4.22 Å]", "Y": "6 F at 2.14 to 2.19 Å [YF₆ octahedron, angles 80 to 99°]", "F1, F4 and F5": "1 Y at 2.17 to 2.19 Å and 2 Ba at 2.63 to 2.75 Å", "F2": "1 Y at 2.14 Å and 2 Ba at 2.56 and 3.56 Å", "F3": "3 Ba (1 at 2.60, 1 at 2.63 and 1 at 2.65 Å)"}, "shortest_distances_of_other_pairs_Å": {"Ba–Y": 3.81}, "lowest_mixture_of_other_formulas": [{"formula": "Ba4Y3F17", "space_group": "P1", "share_of_atoms": 0.8, "formation_energy_eV_per_atom": -4.376, "structure_is_from": "the Materials Project"}, {"formula": "BaF2", "space_group": "Fm-3m", "share_of_atoms": 0.2, "formation_energy_eV_per_atom": -4.183, "structure_is_from": "the Materials Project"}], "energy_above_that_mixture_meV_per_atom": 113}, "notes_on_the_results": {"notes": ["DFT reaches this structure both by itself and after a learned potential has taken the relaxation's first steps. No distortion of lower symmetry was looked for, except any that an order of spins or orbitals brings, so the crystal may be unstable against one.", "Through its 7 F, Ba1 shares edges with 3 Ba and 1 Y, and corners with 3 Ba and 3 Y. Through its 8 F, Ba2 shares a face with 1 Y, edges with 3 Ba, and corners with 3 Ba and 4 Y. Through its 6 F, Y shares a face with 1 Ba, an edge with 1 Ba, and corners with 7 Ba.", "Another structure of this formula, one from the Materials Project in space group P2_1/c, lies 95 meV per atom below the crystal. That structure has a formation energy of −4.319 eV per atom and 16.6 Å³ per atom, and is listed with 40 atoms in its primitive cell. On its own mesh of k-points, that structure's gap is 7.9 eV in r²SCAN.", "No moments survive from a start with parallel spins.", "The band gap is direct, at Γ. The valence bands are as high at the zone-boundary point k = (0, 0.5, 0.5), to within 0.01 eV. Here k is in the reciprocal axes of the conventional cell."]}, "run_times": {"relaxation_and_ground_state": ["The learned potential PET-MAD, first guess at the structure, which DFT may not use (40 atoms): 12 s on 4 vCPUs (Intel Xeon).", "r²SCAN single point, 3 runs (40 atoms): from 21 s (18 k-points, spin-polarised) to 29 s (72 k-points) on 16 vCPUs (Intel Xeon), summing to 75 s.", "r²SCAN relaxation, 2 runs (40 atoms): 23 s (8 k-points, 5 steps) and 40 s (18 k-points, 6 steps) on 16 vCPUs (Intel Xeon).", "r²SCAN single point with band energies, 2 runs (40 atoms, 18 k-points): 33 s (bands at 15 k-points) and 37 s (bands at 48 k-points) on 16 vCPUs (Intel Xeon).", "Together these used 56 vCPU-minutes."]}}